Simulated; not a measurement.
{"formula": "ScTi2P", "space_group": "Cmcm", "property": "a calculation that gave no result", "of": {"calculation": "magnetocrystalline anisotropy", "settings": {"functional": "r2SCAN", "self-consistent": false}}, "method": {"name": "magnetocrystalline anisotropy, for the crystal as relaxed in r²SCAN", "program": "dft"}, "notes": ["The remaining notes are on the crystal's structure and ground state.", "r²SCAN can give a metal moments that are too large, or that the real one lacks, and can choose the wrong order."], "caution": "The crystal's structure or ground state is in some doubt; see the notes after the results.", "structure": {"cell": {"a": 3.541, "b": 9.958, "c": 7.751}, "sites": [["Sc", "4c", 0, 0.0572, 0.25], ["Ti", "8f", 0, 0.3549, 0.0479], ["P", "4c", 0, 0.7667, 0.25]], "relaxed_in": "r²SCAN", "starting_structure": "a calculated one from the Alexandria database"}, "ground_state": {"method": "r²SCAN", "program": "dft", "energy_above_hull_meV_per_atom": 51, "magnetic_order": "ferromagnetic", "kind_of_order_is_decided_in_this_method": false}, "notes_on_the_results": {"notes": ["The anisotropy is not settled, since the spins' response to spin–orbit coupling could not be solved.", "The remaining notes are on the crystal's structure and ground state.", "The magnetic order is undecided, since the lowest states are too close to rank with confidence."]}, "run_times": {"this_calculation": ["r²SCAN single point with force-theorem magnetic anisotropy, stopped by an error (8 atoms, 324 k-points, spin-polarised): 31 s on 16 vCPUs (Intel Xeon)."]}}